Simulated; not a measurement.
{"material": "KNbO₃/Sr₀.₅Pb₀.₅HfO₃ on KNbO₃(001)", "family": "junctions of perovskite oxides", "design": {"substrate": "KNbO3", "face": "001", "first": "KNbO3", "second": "Sr0.5Pb0.5HfO3"}, "junction": "KNbO₃/Sr₀.₅Pb₀.₅HfO₃ on KNbO₃(001)", "structure": "perovskite", "substrate": "KNbO₃", "face": "(001)", "method": {"program": "dft", "version": "0.2.0 for most permittivities and relaxations of superlattices", "settings": "PAW at 520 eV. Each layer is relaxed in r²SCAN as a strained bulk crystal. Its band edges are those of a dielectric-dependent hybrid, which is PBE0 with its share of exact exchange set once to the inverse of the layer's electronic permittivity in r²SCAN. r²SCAN adds the shifts from a finer k-mesh and from spin–orbit coupling. The potentials at the atoms of an r²SCAN superlattice line up the two layers, whose middles are held while the interfaces relax, and the barriers are the mean of its two interfaces'."}, "check_against_measurements": {"summary": "The barrier for holes was compared with five measured junctions (Schafranek et al., 2011; Treske et al., 2015; Baniecki et al., 2017; Kim et al., 2019; Hoffmann et al., 2026), which are too few for a verdict. Two of the five are photoemission values that their authors think 0.3 and 0.4 eV too small, and two more junctions were left out since laboratories disagree. Its mean error was 0.58 eV in a value, more than the measured values' mean size of 0.34 eV, and 0.43 eV in a change between two junctions, which beats predicting no change (0.73 eV) only through one of the five. Two barriers calculated as 1.1 eV were measured as 0.16 and 0.30 eV, and one calculated as −0.54 eV as 0.15 eV. HSE06, which hadn't been chosen beforehand, did better on the same five, with 0.37 eV in a value and 0.16 eV in a change. The barrier for electrons did worse than predicting no change, with a mean error of 1.2 eV on six junctions, whose values were derived from valence offsets and gaps, or from tunnelling fits that their authors call underestimates (Kim et al., 2017 and 2019; Cho et al., 2021). Alloys and the gaps are unchecked.", "properties": {"barrier for holes": {"bar": "missed, with too few cases, an error in a change of 0.43 eV, against a bar of 0.35 and 0.73 for predicting no change, and an error in a value of 0.58 eV, against a bar of 0.17", "least_change_taken_as_resolved": "0.75 eV"}}, "failed": {"barrier for electrons": "an error in a change of 0.83 eV, against a bar of 0.13 and 0.27 for predicting no change"}}, "warnings": "An alloy is one small ordered cell, the interfaces are undoped, and the atoms don't vibrate. Whether a layer could be grown, or would relax its strain, separate or take another structure, is untested. Each bulk layer keeps a centre of inversion, so a ferroelectric is calculated unpolarised. The superlattice's free planes can polarise. In five junctions with a titanate, barring their moves in the plane changed the r²SCAN line-up by up to 0.05 eV. Relaxed in the DFT code's r²SCAN, eleven alloys' lattice constants lay from 0.1% below to 0.8% above the interpolated ones, so an alloy's strains can be out by that much. Two B cations in equal amounts are in rock-salt order, whose gap may be far from a random alloy's. The layers share an AO plane at one interface and a BO₂ plane at the other, and the barriers are the mean of the two. Those planes leave no charge even where the cations' valences differ, so any electron gas is left out.", "definitions": "The barrier for electrons is the second layer's conduction edge less the first's, and that for holes is the first's valence edge less the second's. Of the four methods, the last is the result, and the only one that the check against measurements speaks of. The substrate only sets the lattice in the plane. Strain is positive under tension, against a lattice that in an alloy is interpolated linearly between calculated ones.", "barriers_from_the_first_layer_into_the_second_eV": {"r²SCAN": {"electrons": 2.397, "holes": -0.659}, "HSE06": {"electrons": 2.374, "holes": -0.923}, "dielectric-dependent hybrid": {"electrons": 2.423, "holes": -0.722}, "that hybrid with spin–orbit coupling": {"electrons": 1.723, "holes": -0.722}}, "calculated_alignment": "staggered (type II)", "layers": [{"material": "KNbO₃", "is_an_ordered_model_of_an_alloy": false, "strains_along_the_cell_vectors_in_the_plane_percent": [0.0, 0.0], "principal_strains_in_the_plane_percent": [0.0, 0.0], "strain_along_the_growth_percent": 0.0, "mean_bonds_A": {"Nb–O": 1.998}, "mean_B_O_B_angles_degrees": {"in the plane": 180.0, "across the plane": 180.0}, "electronic_permittivity_r2scan": 5.73, "share_of_exact_exchange": 0.174, "orbitals_of_the_edges_r2scan": {"valence": {"O 2p": 1.0}, "conduction": {"Nb 4d": 1.0}}, "gap_eV": {"r²SCAN": 1.947, "HSE06": 2.828, "dielectric-dependent hybrid": 2.934, "that hybrid with spin–orbit coupling": 2.889}, "structure_before_relaxing_A": {"symbols": ["O", "O", "O", "O", "O", "O", "O", "O", "O", "O", "O", "O", "Nb", "Nb", "Nb", "Nb", "K", "K", "K", "K"], "cell": [[5.652, 0.0, 0.0], [0.0, 5.652, 0.0], [0.0, 0.0, 7.992]], "positions": [[1.2717, 1.5543, -0.199828], [4.0977, 1.2717, 0.199828], [1.5543, 4.3803, -0.199828], [4.3803, 4.0977, 0.199828], [0.28256, 0.0, 1.998], [2.54344, 2.826, 1.998], [1.2717, 1.5543, 4.195828], [4.0977, 1.2717, 3.796172], [1.5543, 4.3803, 4.195828], [4.3803, 4.0977, 3.796172], [-0.28256, 0.0, 5.994], [3.10856, 2.826, 5.994], [0.0, 0.0, 0.0], [2.826, 2.826, 0.0], [0.0, 0.0, 3.996], [2.826, 2.826, 3.996], [2.826, 0.0, 1.998], [0.0, 2.826, 1.998], [2.826, 0.0, 5.994], [0.0, 2.826, 5.994]]}, "structure_after_relaxing_A": {"symbols": ["O", "O", "O", "O", "O", "O", "O", "O", "O", "O", "O", "O", "Nb", "Nb", "Nb", "Nb", "K", "K", "K", "K"], "cell": [[5.652, 0.0, 0.0], [0.0, 5.652, 0.0], [0.0, 0.0, 7.992261]], "positions": [[1.413109, 1.412932, 7.992041], [4.239109, 1.413068, 0.00022], [1.412891, 4.238932, 7.992041], [4.238891, 4.239068, 0.00022], [-0.000508, -0.000347, 1.998065], [2.826508, 2.825653, 1.998065], [1.413109, 1.412932, 3.99635], [4.239109, 1.413068, 3.99591], [1.412891, 4.238932, 3.99635], [4.238891, 4.239068, 3.99591], [5.652508, 0.000347, 5.994196], [2.825492, 2.826347, 5.994196], [0.0, -0.0, 0.0], [2.826, 2.826, 0.0], [0.0, -0.0, 3.99613], [2.826, 2.826, 3.99613], [2.825328, -0.000307, 1.998065], [0.000672, 2.825693, 1.998065], [2.826672, 0.000307, 5.994196], [-0.000672, 2.826307, 5.994196]]}}, {"material": "Sr₀.₅Pb₀.₅HfO₃", "is_an_ordered_model_of_an_alloy": true, "strains_along_the_cell_vectors_in_the_plane_percent": [-2.5, -2.5], "principal_strains_in_the_plane_percent": [-2.5, -2.5], "strain_along_the_growth_percent": 2.5, "mean_bonds_A": {"Hf–O": 2.07}, "mean_B_O_B_angles_degrees": {"in the plane": 153.9, "across the plane": 171.6}, "electronic_permittivity_r2scan": 4.93, "share_of_exact_exchange": 0.203, "orbitals_of_the_edges_r2scan": {"valence": {"O 2p": 0.757, "Pb 6s": 0.236}, "conduction": {"O 2s": 0.116, "O 2p": 0.099, "Hf 5s": 0.006, "Hf 6s": 0.011, "Hf 5d": 0.051, "Sr 5s": 0.056, "Pb 6p": 0.655}}, "gap_eV": {"r²SCAN": 3.685, "HSE06": 4.279, "dielectric-dependent hybrid": 4.635, "that hybrid with spin–orbit coupling": 3.891}, "structure_before_relaxing_A": {"symbols": ["O", "O", "O", "O", "O", "O", "O", "O", "O", "O", "O", "O", "Hf", "Hf", "Hf", "Hf", "Sr", "Pb", "Sr", "Pb"], "cell": [[5.652, 0.0, 0.0], [0.0, 5.652, 0.0], [0.0, 0.0, 8.32355]], "positions": [[1.2717, 1.5543, -0.208094], [4.0977, 1.2717, 0.208094], [1.5543, 4.3803, -0.208094], [4.3803, 4.0977, 0.208094], [0.282593, 0.0, 2.080888], [2.543407, 2.826, 2.080888], [1.5543, 1.2717, 4.369869], [4.3803, 1.5543, 3.953681], [1.2717, 4.0977, 4.369869], [4.0977, 4.3803, 3.953681], [-0.282593, 0.0, 6.242663], [3.108593, 2.826, 6.242663], [0.0, 0.0, 0.0], [2.826, 2.826, 0.0], [0.0, 0.0, 4.161775], [2.826, 2.826, 4.161775], [2.826, 0.0, 2.080888], [0.0, 2.826, 2.080888], [2.826, 0.0, 6.242663], [0.0, 2.826, 6.242663]]}, "structure_after_relaxing_A": {"symbols": ["O", "O", "O", "O", "O", "O", "O", "O", "O", "O", "O", "O", "Hf", "Hf", "Hf", "Hf", "Sr", "Pb", "Sr", "Pb"], "cell": [[5.652, 0.0, 0.0], [0.0, 5.652, 0.0], [0.0, -0.035548, 8.403251]], "positions": [[1.105052, 1.686283, 8.307085], [3.903161, 1.078408, 0.081923], [1.748839, 4.538045, 8.321328], [4.546948, 3.930169, 0.096166], [0.139681, -0.008887, 2.100813], [2.655967, 2.817113, 2.100813], [1.748839, 1.060634, 4.283548], [4.546948, 1.704057, 4.10546], [1.105052, 3.912396, 4.297791], [3.903161, 4.555819, 4.119703], [5.512319, -0.026661, 6.302438], [2.996033, 2.799339, 6.302438], [-0.0, -0.0, 0.0], [2.826, 2.826, -0.0], [-0.0, -0.017774, 4.201625], [2.826, 2.808226, 4.201625], [2.811095, -0.008887, 2.100813], [0.067427, 2.817113, 2.100813], [2.840905, -0.026661, 6.302438], [-0.067427, 2.799339, 6.302438]]}}], "superlattice": {"thicknesses_A": {"KNbO₃": 22.0, "Sr₀.₅Pb₀.₅HfO₃": 27.3}, "atoms_held": [1, 3, 6, 8, 11, 14, 17, 20, 23, 26, 29, 31, 34, 36, 39, 42, 45, 48, 51, 53, 56, 59, 63, 66, 70, 73, 76, 79, 82, 85, 89, 92, 95, 98, 102, 105, 108, 111, 115, 118], "structure_before_relaxing_A": {"symbols": ["O", "O", "O", "O", "O", "O", "O", "O", "O", "O", "O", "O", "O", "O", "O", "O", "O", "O", "O", "O", "O", "O", "O", "O", "O", "O", "O", "O", "O", "O", "O", "O", "O", "Nb", "Nb", "Nb", "Nb", "Nb", "Nb", "Nb", "Nb", "Nb", "Nb", "Nb", "K", "K", "K", "K", "K", "K", "K", "K", "K", "K", "K", "O", "O", "O", "O", "O", "O", "O", "O", "O", "O", "O", "O", "O", "O", "O", "O", "O", "O", "O", "O", "O", "O", "O", "O", "O", "O", "O", "O", "O", "O", "O", "O", "O", "O", "O", "O", "O", "O", "O", "Hf", "Hf", "Hf", "Hf", "Hf", "Hf", "Hf", "Hf", "Hf", "Hf", "Hf", "Hf", "Hf", "Sr", "Sr", "Sr", "Pb", "Pb", "Pb", "Sr", "Sr", "Sr", "Sr", "Pb", "Pb", "Pb"], "cell": [[5.652, 0.0, 0.0], [0.0, 5.652, 0.0], [0.0, -0.115531, 49.289283]], "positions": [[1.413109, 1.297401, 49.289064], [1.413109, 1.412932, 7.992041], [1.413109, 1.412932, 15.984302], [4.239109, 1.413068, 7.992481], [4.239109, 1.413068, 15.984742], [1.412891, 4.123401, 49.289064], [1.412891, 4.238932, 7.992041], [1.412891, 4.238932, 15.984302], [4.238891, 4.239068, 7.992481], [4.238891, 4.239068, 15.984742], [5.651492, -0.000347, 1.998065], [5.651492, -0.000347, 9.990326], [5.651492, -0.000347, 17.982587], [2.826508, 2.825653, 1.998065], [2.826508, 2.825653, 9.990326], [2.826508, 2.825653, 17.982587], [1.413109, 1.412932, 3.99635], [1.413109, 1.412932, 11.988611], [1.413109, 1.412932, 19.980872], [4.239109, 1.413068, 3.99591], [4.239109, 1.413068, 11.988171], [4.239109, 1.413068, 19.980432], [1.412891, 4.238932, 3.99635], [1.412891, 4.238932, 11.988611], [1.412891, 4.238932, 19.980872], [4.238891, 4.239068, 3.99591], [4.238891, 4.239068, 11.988171], [4.238891, 4.239068, 19.980432], [0.000508, 0.000347, 5.994196], [0.000508, 0.000347, 13.986457], [2.825492, 2.826347, 5.994196], [2.825492, 2.826347, 13.986457], [2.825492, 2.826347, 21.978718], [-0.0, -0.0, 0.0], [-0.0, -0.0, 7.992261], [-0.0, -0.0, 15.984522], [2.826, 2.826, 7.992261], [2.826, 2.826, 15.984522], [-0.0, -0.0, 3.99613], [-0.0, -0.0, 11.988391], [-0.0, -0.0, 19.980652], [2.826, 2.826, 3.99613], [2.826, 2.826, 11.988391], [2.826, 2.826, 19.980652], [2.825328, -0.000307, 1.998065], [2.825328, -0.000307, 9.990326], [2.825328, -0.000307, 17.982587], [0.000672, 2.825693, 1.998065], [0.000672, 2.825693, 9.990326], [0.000672, 2.825693, 17.982587], [2.826672, 0.000307, 5.994196], [2.826672, 0.000307, 13.986457], [5.651328, 2.826307, 5.994196], [5.651328, 2.826307, 13.986457], [5.651328, 2.826307, 21.978718], [1.105052, 1.712944, 23.983365], [1.105052, 1.677396, 32.386616], [1.105052, 1.641848, 40.789867], [3.903161, 1.069521, 24.161454], [3.903161, 1.033973, 32.564705], [3.903161, 0.998425, 40.967956], [3.903161, 1.078408, 0.081923], [1.748839, 4.564706, 23.997608], [1.748839, 4.529158, 32.400859], [1.748839, 4.49361, 40.80411], [4.546948, 3.921282, 24.175697], [4.546948, 3.885734, 32.578948], [4.546948, 3.850186, 40.982199], [4.546948, 3.930169, 0.096166], [0.139681, -0.017774, 26.180344], [0.139681, -0.053322, 34.583595], [0.139681, -0.08887, 42.986846], [2.655967, 2.808226, 26.180344], [2.655967, 2.772678, 34.583595], [2.655967, 2.73713, 42.986846], [1.748839, 1.051747, 28.363079], [1.748839, 1.016199, 36.76633], [1.748839, 0.980651, 45.169581], [4.546948, 1.69517, 28.184991], [4.546948, 1.659622, 36.588242], [4.546948, 1.624074, 44.991493], [1.105052, 3.903509, 28.377322], [1.105052, 3.867961, 36.780573], [1.105052, 3.832413, 45.183824], [3.903161, 4.546932, 28.199234], [3.903161, 4.511384, 36.602485], [3.903161, 4.475836, 45.005736], [5.512319, -0.0, 21.978718], [5.512319, -0.035548, 30.381969], [5.512319, -0.071096, 38.78522], [5.512319, -0.106644, 47.188471], [2.996033, 2.790452, 30.381969], [2.996033, 2.754904, 38.78522], [2.996033, 2.719356, 47.188471], [-0.0, -0.008887, 24.079531], [-0.0, -0.044435, 32.482782], [-0.0, -0.079983, 40.886033], [2.826, 2.817113, 24.079531], [2.826, 2.781565, 32.482782], [2.826, 2.746017, 40.886033], [2.826, 2.826, 0.0], [-0.0, -0.026661, 28.281156], [-0.0, -0.062209, 36.684407], [-0.0, -0.097757, 45.087658], [2.826, 2.799339, 28.281156], [2.826, 2.763791, 36.684407], [2.826, 2.728243, 45.087658], [2.811095, -0.017774, 26.180344], [2.811095, -0.053322, 34.583595], [2.811095, -0.08887, 42.986846], [0.067427, 2.808226, 26.180344], [0.067427, 2.772678, 34.583595], [0.067427, 2.73713, 42.986846], [2.840905, -0.0, 21.978718], [2.840905, -0.035548, 30.381969], [2.840905, -0.071096, 38.78522], [2.840905, -0.106644, 47.188471], [5.584573, 2.790452, 30.381969], [5.584573, 2.754904, 38.78522], [5.584573, 2.719356, 47.188471]]}, "structure_after_relaxing_A": {"symbols": ["O", "O", "O", "O", "O", "O", "O", "O", "O", "O", "O", "O", "O", "O", "O", "O", "O", "O", "O", "O", "O", "O", "O", "O", "O", "O", "O", "O", "O", "O", "O", "O", "O", "Nb", "Nb", "Nb", "Nb", "Nb", "Nb", "Nb", "Nb", "Nb", "Nb", "Nb", "K", "K", "K", "K", "K", "K", "K", "K", "K", "K", "K", "O", "O", "O", "O", "O", "O", "O", "O", "O", "O", "O", "O", "O", "O", "O", "O", "O", "O", "O", "O", "O", "O", "O", "O", "O", "O", "O", "O", "O", "O", "O", "O", "O", "O", "O", "O", "O", "O", "O", "Hf", "Hf", "Hf", "Hf", "Hf", "Hf", "Hf", "Hf", "Hf", "Hf", "Hf", "Hf", "Hf", "Sr", "Sr", "Sr", "Pb", "Pb", "Pb", "Sr", "Sr", "Sr", "Sr", "Pb", "Pb", "Pb"], "cell": [[5.652, 0.0, 0.0], [0.0, 5.652, 0.0], [0.0, -0.115531, 49.289283]], "positions": [[1.310466, 1.337147, 49.072207], [1.413109, 1.412932, 7.992041], [1.452312, 1.410623, 15.987913], [4.239109, 1.413068, 7.992481], [4.279879, 1.411906, 15.992529], [1.508234, 4.272968, 49.133637], [1.412891, 4.238932, 7.992041], [1.453315, 4.238782, 15.983196], [4.238891, 4.239068, 7.992481], [4.280444, 4.23466, 15.988268], [5.675455, 0.027979, 1.962964], [5.651492, -0.000347, 9.990326], [5.665439, -0.012502, 17.986733], [2.784039, 2.80738, 2.041734], [2.826508, 2.825653, 9.990326], [2.824287, 2.828572, 17.984903], [1.381741, 1.405595, 4.015751], [1.413109, 1.412932, 11.988611], [1.425276, 1.374848, 20.018853], [4.218139, 1.411127, 3.997724], [4.239109, 1.413068, 11.988171], [4.213416, 1.401839, 19.971785], [1.376346, 4.244279, 3.999133], [1.412891, 4.238932, 11.988611], [1.393822, 4.234504, 20.031217], [4.213959, 4.244123, 3.983444], [4.238891, 4.239068, 11.988171], [4.174084, 4.276427, 20.011047], [-0.012625, -0.003215, 5.992757], [0.000508, 0.000347, 13.986457], [2.815609, 2.829374, 6.006635], [2.825492, 2.826347, 13.986457], [2.848178, 2.773947, 21.942846], [0.001135, 0.002583, 0.002052], [0.0, 0.0, 7.992261], [-0.111338, -0.002628, 15.986617], [2.826, 2.826, 7.992261], [2.713255, 2.824781, 15.98589], [0.12688, 0.002329, 4.016476], [0.0, 0.0, 11.988391], [0.102087, -0.001318, 19.998632], [2.955821, 2.824526, 3.97834], [2.826, 2.826, 11.988391], [2.931808, 2.823862, 19.99633], [2.865566, -0.006899, 1.995773], [2.825328, -0.000307, 9.990326], [2.823819, -0.002309, 17.968587], [0.037327, 2.828272, 1.99058], [0.000672, 2.825693, 9.990326], [0.000714, 2.822787, 17.985509], [2.857295, -0.000535, 6.00605], [2.826672, 0.000307, 13.986457], [5.681233, 2.827097, 6.006712], [5.651328, 2.826307, 13.986457], [5.692983, 2.834278, 22.024884], [1.152306, 1.673389, 24.139482], [1.105052, 1.677396, 32.386616], [1.100459, 1.642816, 40.774465], [3.934889, 1.092961, 24.103536], [3.903161, 1.033973, 32.564705], [3.89789, 0.994876, 40.94873], [4.160639, 1.256063, -0.135942], [1.74625, 4.556497, 23.94614], [1.748839, 4.529158, 32.400859], [1.742133, 4.489903, 40.822631], [4.50627, 3.971631, 24.165665], [4.546948, 3.885734, 32.578948], [4.536978, 3.857221, 40.99906], [4.389276, 4.160537, -0.045145], [0.116798, -0.112013, 26.180707], [0.139681, -0.053322, 34.583595], [0.129216, -0.008453, 42.988767], [2.698563, 2.874267, 26.180443], [2.655967, 2.772678, 34.583595], [2.666791, 2.687667, 42.982257], [1.746761, 1.058759, 28.319849], [1.748839, 1.016199, 36.76633], [1.76194, 0.967857, 45.187992], [4.543573, 1.69439, 28.165061], [4.546948, 1.659622, 36.588242], [4.563823, 1.637038, 45.065705], [1.1076, 3.909223, 28.405892], [1.105052, 3.867961, 36.780573], [1.08335, 3.809249, 45.126885], [3.89687, 4.559495, 28.231952], [3.903161, 4.511384, 36.602485], [3.902226, 4.48001, 44.978183], [5.580282, 0.011096, 21.940802], [5.524535, 0.00158, 30.382042], [5.512319, -0.071096, 38.78522], [5.557415, -0.207848, 47.185443], [2.991291, 2.765975, 30.381988], [2.996033, 2.754904, 38.78522], [2.955187, 2.803231, 47.159172], [0.021814, -0.006868, 24.103498], [0.0, -0.044435, 32.482782], [-0.003877, -0.081646, 40.883105], [2.833423, 2.824152, 24.101195], [2.826, 2.781565, 32.482782], [2.824567, 2.740961, 40.88223], [2.829214, 2.829294, -0.035442], [-0.000879, -0.024064, 28.284656], [0.0, -0.062209, 36.684407], [0.003863, -0.096998, 45.091702], [2.827633, 2.808794, 28.280934], [2.826, 2.763791, 36.684407], [2.826157, 2.727197, 45.081216], [2.825051, -0.009672, 26.163567], [2.811095, -0.053322, 34.583595], [2.808236, -0.091371, 42.974815], [0.056489, 2.857539, 26.152892], [0.067427, 2.772678, 34.583595], [0.063296, 2.689851, 42.984071], [2.899865, 0.013043, 22.02125], [2.832177, -0.026101, 30.374275], [2.840905, -0.071096, 38.78522], [2.839906, -0.121434, 47.217529], [5.584695, 2.771655, 30.376456], [5.584573, 2.754904, 38.78522], [5.601276, 2.780001, 47.14738]]}}, "run_times": ["r²SCAN relaxation of a strained layer in the DFT code, 4 runs (20 atoms): 16 to 66 s each on 16 vCPUs (AMD EPYC, Intel Xeon).", "r²SCAN bands and permittivity of a strained layer in the DFT code, 2 runs (20 atoms): 78 to 141 s each on 16 vCPUs (Intel Xeon).", "r²SCAN, HSE06, dielectric-dependent hybrid and spin–orbit levels of a strained layer in the DFT code, 2 runs (20 atoms): 92 to 261 s each on 16 vCPUs (AMD EPYC).", "r²SCAN relaxation of the superlattice (120 atoms): 533 s on 16 vCPUs (Intel Xeon)."]}